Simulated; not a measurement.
{"material": "amorphous SiO₂/largely crystalline HfO₂ with an oxide layer of 50% Be and 50% Mg, at 10.9×10¹⁴ cations/cm²", "family": "thinner and thicker dipole layers between amorphous silica and largely crystalline hafnia", "design": {"dopant": "Be", "codopant": "Mg", "share": 50, "cations": 12}, "added_cations_1e14_per_cm2": {"Be": 5.44, "Mg": 5.44}, "method": "Learned potentials made this structure. NEP89 quenched the two films, and PET-MAD relaxed them, and then, with every mass set to 25 u, melted the middle of the stack at 5000 K, held it at 3200 K for 4.5 ps, cooled it to 1400 K in 9 ps and then to 100 K, and relaxed it. r²SCAN at 500 eV (PAW, Γ point, dipole correction) then relaxed it for up to 12 steps, towards 0.12 eV/Å. Atoms tagged 0 stayed where the potentials put them, and those tagged 2 moved as one body. The undoped stacks' and crystalline oxides' values were calculated beforehand in the DFT code, with the same PAW files. A threshold shift is the vacuum step of a blank, which is the same stack with a layer of HfO₂, less this stack's. The blank's layer has as many cations as this one. What HSE06 adds to the blank is taken from a blank with eight. No cell was tested for whether bonds still join the silica to the hafnia.", "check_against_measurements": "At this dose the method failed its check. With La, Al and Y, mean shifts from the blank were 0.37 V off, where predicting no shift gives 0.29, though the three came out in the measured order. From the stack with no layer, which wasn't the check's zero, they were 0.20 V off. The measured values were interpolated or scaled from other doses, and the other elements and quantities are unchecked at this one. No measured shift was compared for Be. Measured with Mg alone, in other stacks: −0.2 V (Ritzenthaler et al., ICICDT 2015) and −0.5 V (Sato et al., VLSI Symposium 2008), both at unknown doses.", "limits": "There is no silicon channel, gate metal or fixed charge, and the layer was put at the interface by hand. The potentials have no explicit long-range electrostatics. PET-MAD's energies favour large dipoles more than r²SCAN's do, so it probably exaggerates differences between layers. The slab's free faces can set its gap. The melt's height is fixed by an assumed volume for each oxide, which the added thickness mostly repeats.", "note": "This is one small glass. Its step scatters from glass to glass by 0.6 to 1.2 V, depending on the layer, so only the mean of many is a prediction. A state's shares are as the DFT code divides it among the atoms, and another division would give other shares.", "zero_of_the_shifts": "The blank only adds HfO₂ to HfO₂, which should shift nothing, yet its vacuum step lies 0.41 ± 0.05 V from that of the stack with no layer, for an unknown cause. So the zero of these shifts is unsure by about that much, and those from the blank were mostly more negative than the measured ones. This layer's mean shift is negative from the blank and positive from the stack with no layer, so the calculation doesn't show which way it moves a threshold.", "threshold_shift_of_all_cells_V": {"mean": -0.399, "standard_error": 0.084, "cells": 128, "mean_from_the_stack_with_no_layer": 0.011}, "r2SCAN": {"vacuum_step_hafnia_less_silica_eV": -0.739, "slab_gap_eV": 4.328, "highest_filled_state_shares": {"Si": 0.01, "O": 0.94, "Hf": 0.04, "Be": 0.01, "Mg": 0.0}, "lowest_empty_state_shares": {"Si": 0.0, "O": 0.41, "Hf": 0.58, "Be": 0.0, "Mg": 0.0}, "threshold_shift_V": -1.337, "largest_force_left_eV_per_angstrom": 1.674, "dopants": {"Be": {"effective_coordination_number": 3.26, "oxygen_bond_angstrom": 1.581, "share_of_its_oxygens_on_Si": 0.37, "share_of_its_oxygens_on_Hf": 0.74}, "Mg": {"effective_coordination_number": 4.11, "oxygen_bond_angstrom": 2.006, "share_of_its_oxygens_on_Si": 0.74, "share_of_its_oxygens_on_Hf": 0.48}}, "Si_O_Si_bridges": 39, "oxygens_on_one_Si": 18, "O_O_bonds": 0}, "structure_from_the_learned_potentials": {"cell_angstrom": [10.5, 10.5, 28.0], "elements": "Si Si Si O O Si O Si O O O O O Si O Si O Si O O O Si O O Si O O O O O Si Si Si O Si Si O Si O O O O Si O Si O O O O O Si Si O O O Si Si O O O Si O O Si O O O O O O O O Hf O O O Hf O O O O O O O O O O O Hf Hf O O O O Hf O Hf Hf Hf Hf Hf O O O O Hf O Hf O Hf Hf O O O O Hf O O Hf O Hf Hf Hf O O Hf Hf O Hf Hf O O O O Hf O O O O O O O O O Be Mg O O Be Mg Be Be Mg Be O Mg O Be O O O O O O Mg O O Mg", "tags": "100000100111101010100010000011111100110000011010001111111110111101101000122212212212222111111221112121211212122211211122211221112212212111221221111111111111111111111111", "positions_angstrom": [[6.403, 10.29, 12.142], [4.351, 6.326, 8.614], [2.448, 8.462, 7.766], [2.838, 4.144, 5.926], [7.627, 9.33, 5.068], [5.653, 1.527, 7.515], [5.295, 0.652, 8.824], [7.677, 0.293, 5.762], [6.146, 0.677, 6.196], [8.603, 8.002, 12.319], [6.532, 8.004, 14.042], [4.183, 6.055, 10.21], [2.783, 9.337, 15.314], [7.079, 5.138, 5.868], [0.938, 7.377, 14.71], [1.261, 4.443, 6.175], [2.64, 3.202, 9.588], [0.442, 7.311, 6.116], [4.345, 8.887, 10.325], [1.574, 8.473, 6.382], [0.241, 3.421, 5.374], [9.214, 2.897, 5.691], [8.869, 4.514, 11.807], [8.537, 1.519, 5.032], [8.112, 7.9, 5.698], [5.745, 7.101, 8.456], [7.882, 7.853, 7.319], [10.353, 6.924, 7.567], [0.357, 4.071, 10.439], [5.435, 9.364, 16.992], [0.59, 6.947, 9.07], [10.08, 0.513, 10.427], [8.287, 8.436, 10.775], [1.8, 5.895, 9.453], [7.291, 6.694, 8.308], [4.309, 4.074, 6.604], [3.904, 3.35, 12.252], [8.006, 8.708, 13.705], [3.362, 9.729, 8.114], [4.557, 2.524, 6.916], [8.149, 4.062, 5.306], [8.451, 0.153, 7.18], [8.473, 1.536, 8.048], [9.511, 9.47, 10.303], [4.08, 10.185, 9.505], [7.405, 5.312, 7.46], [1.394, 8.349, 9.031], [3.285, 7.091, 7.68], [7.002, 2.208, 8.118], [9.685, 7.836, 5.264], [1.732, 8.791, 14.182], [10.192, 5.272, 11.321], [7.893, 7.197, 9.749], [2.526, 5.288, 14.125], [0.124, 2.07, 14.449], [7.277, 4.437, 12.149], [0.713, 1.016, 13.363], [8.758, 1.359, 9.661], [2.254, 1.504, 13.18], [4.376, 4.826, 8.039], [0.971, 5.752, 14.176], [6.954, 9.379, 10.897], [10.28, 0.999, 11.978], [1.503, 4.3, 9.316], [0.984, 4.418, 7.795], [0.832, 0.999, 9.581], [3.321, 0.814, 10.402], [9.368, 2.627, 7.288], [6.482, 3.808, 10.872], [7.318, 6.586, 5.133], [1.026, 5.926, 5.538], [5.529, 4.662, 5.678], [1.139, 9.743, 18.748], [3.721, 6.337, 21.146], [6.208, 1.09, 22.905], [3.721, 9.836, 21.148], [6.43, 2.856, 18.864], [6.251, 6.337, 20.948], [1.004, 6.333, 20.969], [4.901, 4.357, 19.336], [6.208, 4.588, 22.903], [3.409, 1.083, 22.966], [2.727, 8.419, 12.976], [8.648, 8.084, 22.969], [0.963, 4.583, 22.925], [6.208, 8.093, 22.898], [8.978, 2.83, 21.154], [7.365, 4.572, 18.487], [6.537, 9.678, 18.641], [6.152, 2.885, 15.221], [4.981, 8.15, 19.268], [10.283, 4.57, 19.376], [7.451, 7.74, 18.843], [6.25, 9.844, 20.944], [2.26, 6.334, 22.549], [7.654, 1.277, 18.602], [0.602, 6.359, 18.733], [1.007, 3.032, 18.78], [10.096, 1.082, 21.449], [4.447, 8.6, 14.301], [7.501, 9.835, 22.533], [4.643, 6.13, 17.647], [1.005, 9.835, 20.968], [5.391, 2.897, 17.114], [9.755, 6.972, 17.425], [2.26, 2.832, 22.548], [3.933, 7.144, 15.62], [10.093, 4.581, 21.451], [7.978, 2.124, 15.878], [7.501, 6.334, 22.536], [2.26, 9.834, 22.549], [8.978, 9.832, 21.152], [10.208, 8.234, 19.398], [5.096, 1.052, 19.252], [6.253, 2.833, 20.946], [3.728, 4.19, 17.384], [1.976, 4.9, 18.15], [2.364, 3.308, 15.946], [7.501, 2.831, 22.535], [3.408, 8.084, 22.965], [4.839, 4.586, 21.43], [3.889, 8.139, 17.477], [6.231, 6.141, 18.877], [1.005, 2.828, 20.967], [3.724, 2.835, 21.15], [9.189, 0.988, 17.302], [3.245, 3.222, 14.072], [0.245, 10.068, 17.012], [4.838, 8.088, 21.427], [4.841, 1.086, 21.429], [6.042, 1.247, 11.627], [0.964, 8.085, 22.926], [8.647, 4.581, 22.967], [1.98, 7.829, 18.195], [10.094, 8.084, 21.451], [4.976, 9.895, 12.827], [0.028, 1.105, 19.168], [3.0, 10.208, 18.28], [0.965, 1.086, 22.926], [8.651, 1.08, 22.967], [0.01, 2.669, 17.06], [8.978, 6.334, 21.157], [3.407, 4.586, 22.964], [8.394, 9.595, 17.726], [2.18, 1.689, 9.86], [3.766, 7.497, 11.491], [8.883, 8.677, 14.96], [10.132, 6.601, 10.339], [6.073, 6.769, 13.253], [4.084, 1.252, 12.234], [0.797, 3.201, 15.758], [3.692, 1.068, 18.552], [9.081, 3.228, 14.539], [3.958, 5.923, 14.596], [0.498, 5.772, 12.619], [10.214, 8.328, 16.131], [2.923, 2.45, 18.425], [8.886, 8.098, 18.307], [6.782, 5.902, 12.36], [4.768, 1.863, 14.379], [4.551, 6.768, 13.267], [0.106, 4.634, 14.996], [4.699, 4.472, 15.14], [7.575, 10.24, 13.264], [4.455, 4.186, 10.669], [0.657, 9.942, 13.842], [7.322, 3.614, 13.611], [6.896, 2.066, 10.21]]}, "structure_after_r2SCAN": {"cell_angstrom": [10.5, 10.5, 28.0], "elements": "Si Si Si O O Si O Si O O O O O Si O Si O Si O O O Si O O Si O O O O O Si Si Si O Si Si O Si O O O O Si O Si O O O O O Si Si O O O Si Si O O O Si O O Si O O O O O O O O Hf O O O Hf O O O O O O O O O O O Hf Hf O O O O Hf O Hf Hf Hf Hf Hf O O O O Hf O Hf O Hf Hf O O O O Hf O O Hf O Hf Hf Hf O O Hf Hf O Hf Hf O O O O Hf O O O O O O O O O Be Mg O O Be Mg Be Be Mg Be O Mg O Be O O O O O O Mg O O Mg", "tags": "100000100111101010100010000011111100110000011010001111111110111101101000122212212212222111111221112121211212122211211122211221112212212111221221111111111111111111111111", "positions_angstrom": [[6.119, 10.075, 12.025], [4.351, 6.326, 8.614], [2.448, 8.462, 7.766], [2.838, 4.144, 5.926], [7.627, 9.33, 5.068], [5.653, 1.527, 7.515], [5.258, 0.689, 8.833], [7.677, 0.293, 5.762], [6.146, 0.677, 6.196], [8.562, 8.079, 12.387], [6.55, 7.881, 14.132], [4.188, 6.054, 10.21], [2.489, 8.88, 15.426], [7.079, 5.138, 5.868], [0.612, 7.067, 14.603], [1.261, 4.443, 6.175], [2.611, 3.091, 9.437], [0.442, 7.311, 6.116], [4.372, 8.889, 10.3], [1.574, 8.473, 6.382], [0.241, 3.421, 5.374], [9.214, 2.897, 5.691], [8.675, 4.241, 11.423], [8.537, 1.519, 5.032], [8.112, 7.9, 5.698], [5.745, 7.101, 8.456], [7.882, 7.853, 7.319], [10.353, 6.924, 7.567], [0.36, 3.914, 10.374], [4.908, 8.834, 16.628], [0.605, 6.875, 9.064], [9.98, 0.368, 10.319], [8.237, 8.357, 10.788], [1.815, 5.826, 9.481], [7.291, 6.694, 8.308], [4.309, 4.074, 6.604], [3.546, 3.153, 12.021], [7.855, 8.826, 13.705], [3.362, 9.729, 8.114], [4.557, 2.524, 6.916], [8.149, 4.062, 5.306], [8.451, 0.153, 7.18], [8.473, 1.536, 8.048], [9.438, 9.321, 10.176], [4.059, 10.183, 9.494], [7.405, 5.312, 7.46], [1.409, 8.286, 9.041], [3.285, 7.091, 7.68], [7.002, 2.208, 8.118], [9.685, 7.836, 5.264], [1.55, 8.44, 14.158], [10.028, 5.062, 11.171], [7.86, 7.098, 9.785], [2.286, 5.063, 13.992], [-0.149, 1.703, 14.291], [7.184, 4.255, 12.1], [0.541, 0.694, 13.234], [8.664, 1.263, 9.656], [2.037, 1.254, 13.048], [4.376, 4.826, 8.039], [0.696, 5.436, 14.069], [6.881, 9.251, 10.838], [10.112, 0.738, 11.883], [1.508, 4.236, 9.29], [0.984, 4.418, 7.795], [0.704, 0.927, 9.475], [3.146, 0.708, 10.334], [9.368, 2.627, 7.288], [6.237, 3.672, 10.906], [7.318, 6.586, 5.133], [1.026, 5.926, 5.538], [5.529, 4.662, 5.678], [0.507, 9.075, 18.556], [3.049, 5.682, 20.879], [5.536, 0.436, 22.638], [3.049, 9.182, 20.881], [5.837, 2.216, 18.571], [5.578, 5.683, 20.682], [0.331, 5.678, 20.703], [4.266, 3.69, 19.103], [5.535, 3.934, 22.636], [2.736, 0.429, 22.699], [2.626, 8.107, 13.037], [7.976, 7.43, 22.702], [0.29, 3.929, 22.659], [5.536, 7.439, 22.632], [8.305, 2.176, 20.887], [6.701, 3.989, 18.258], [5.951, 9.094, 18.356], [5.83, 2.58, 14.981], [4.349, 7.582, 18.976], [9.578, 3.916, 19.095], [6.778, 7.081, 18.501], [5.578, 9.189, 20.678], [1.588, 5.68, 22.282], [7.001, 0.622, 18.192], [-0.108, 5.687, 18.424], [0.322, 2.357, 18.553], [9.423, 0.427, 21.182], [4.403, 8.375, 14.504], [6.829, 9.181, 22.266], [3.836, 5.513, 17.495], [0.332, 9.181, 20.701], [4.855, 2.438, 16.809], [9.091, 6.362, 17.07], [1.587, 2.178, 22.282], [3.756, 6.746, 15.458], [9.42, 3.927, 21.184], [7.558, 1.662, 15.66], [6.828, 5.68, 22.269], [1.587, 9.18, 22.283], [8.305, 9.178, 20.885], [9.543, 7.543, 19.124], [4.468, 0.435, 18.956], [5.58, 2.179, 20.679], [3.087, 3.565, 17.326], [1.29, 4.223, 17.959], [2.04, 2.802, 15.693], [6.828, 2.177, 22.268], [2.736, 7.43, 22.698], [4.167, 3.932, 21.163], [3.206, 7.609, 17.257], [5.536, 5.537, 18.614], [0.333, 2.174, 20.7], [3.051, 2.181, 20.883], [8.612, 0.249, 16.88], [2.987, 3.047, 13.843], [-0.221, 9.475, 16.816], [4.166, 7.434, 21.16], [4.168, 0.432, 21.162], [5.704, 1.003, 11.48], [0.292, 7.431, 22.659], [7.974, 3.927, 22.7], [1.28, 7.17, 17.828], [9.421, 7.43, 21.184], [4.796, 9.53, 12.809], [-0.651, 0.454, 18.92], [2.39, 9.523, 18.145], [0.292, 0.431, 22.659], [7.978, 0.426, 22.701], [-0.453, 2.003, 16.755], [8.306, 5.679, 20.89], [2.735, 3.931, 22.697], [7.826, 8.946, 17.527], [2.061, 1.613, 9.759], [3.838, 7.52, 11.541], [8.678, 9.287, 15.018], [10.084, 6.434, 10.248], [6.118, 6.65, 13.275], [3.838, 1.028, 12.17], [0.532, 2.456, 15.567], [3.047, 0.414, 18.309], [8.835, 2.9, 14.606], [3.837, 5.647, 14.341], [0.2, 5.526, 12.539], [9.743, 7.775, 15.902], [2.257, 1.772, 18.215], [8.235, 7.436, 18.0], [6.942, 5.748, 12.513], [4.489, 1.584, 14.085], [4.603, 6.615, 13.22], [-0.174, 4.335, 14.864], [4.547, 4.19, 14.699], [7.266, 10.246, 13.16], [4.305, 4.126, 10.607], [0.564, 9.635, 13.71], [7.224, 3.325, 13.482], [6.723, 1.925, 10.218]]}, "run_times": ["melt and quench of 2 cells with the learned potential PET-MAD, 64 runs (168 atoms): 2,767 to 6,503 s each on 4 vCPUs (AMD EPYC, Intel Xeon).", "r²SCAN relaxation, 128 runs (168 atoms): 121 to 727 s each on 16 vCPUs (AMD EPYC, Intel Xeon).", "HSE06 single point, 4 runs (168 atoms): 395 to 955 s each on 16 vCPUs (AMD EPYC, Intel Xeon)."]}